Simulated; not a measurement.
{"series": "on α-cristobalite SiO₂(101) with 4.9 single silanols per nm²: first MMe₃ binds at O–H and loses Me as CH₄; then H₂O replaces the grafted group's Me with OH, releasing CH₄; and in this step H₂O replaces the grafted group's Me with OH, releasing CH₄", "what_changes": "the central atom M", "about": "These values are gathered from the members' own records, and the series may have further members that aren't given here. A pair of members is compared in the methods that have both. The methods disagree on it if two put it in opposite orders, each by more than any stated margin, and it's otherwise too close to tell if one is within that margin. Signs are counted likewise. A percentage is null where the mean size is within the margin. Agreement between methods doesn't show that they're right.", "quantities": [{"quantity": "the barrier from the lowest earlier minimum on the surface to the saddle, in eV", "methods_and_checks": [{"for": ["Al", "Ga"], "about": "Plane-wave PAW DFT on slabs in VASP 6.6.1, with no zero-point terms. A learned potential proposed the structures, r²SCAN+rVV10 converged them, and any other method is a single point on those. This sort of step missed our check against measurements. Against 4 measured apparent activation energies, of silanes with silica's OH and of water with Al–CH₃, with zero-point terms added, r²SCAN+rVV10 was off by 0.27 eV on average (31% of their mean size), and too low in 2. On the same structures the error was 0.26 eV (30%) in HSE06-D3(BJ), 0.28 eV (33%) in rev-vdW-DF2, 0.48 eV (56%) in RPBE. Of 5 differences over 0.3 eV between those cases, r²SCAN+rVV10 had the right sign in 3, and was off by 0.45 eV (55%) on average. One reference was measured in supercritical CO₂, and one is our slope through two measured rates. No barrier of a metal precursor, or on a nitride, was checked. As a rough test of energies, one molecule's ligand exchanges in r²SCAN+rVV10 released this share of a whole cycle's measured heat, which includes the film's condensation: 72% for Al₂O₃. These checks, and any counts of repeated searches, are from calculations in our DFT code, another code. On our DFT code's structures for 81 cases, VASP's barriers and energies differed from that code's by a mean 0.016 eV in r²SCAN+rVV10 (1.4% of their mean size), by 0.009 eV or less in HSE06-D3(BJ) and RPBE (under 1%), and by 0.031 eV in rev-vdW-DF2 (3%). In the 38 quickest of 64 cases that were repeated whole, r²SCAN+rVV10's values differed by a median 0.013 eV (1%). But three of those searches ended with another path or site, and had values up to fourfold, or 1.5 eV, apart. RPBE has no dispersion term, so can put a state that dispersion binds, as it does a large adsorbed molecule, far too high. The methods' agreement is therefore also counted without it. A value “on a cluster” is a hybrid's on the slab, corrected to the named method on a cluster that is cut from it, and so isn't independent of that hybrid's."}, {"for": ["In"], "about": "Plane-wave PAW DFT on slabs in VASP 6.6.1, with no zero-point terms. A learned potential proposed the structures, r²SCAN+rVV10 converged them, and any other method is a single point on those. This sort of step missed our check against measurements. Against 4 measured apparent activation energies, of silanes with silica's OH and of water with Al–CH₃, with zero-point terms added, r²SCAN+rVV10 was off by 0.27 eV on average (31% of their mean size), and too low in 2. On the same structures the error was 0.26 eV (30%) in HSE06-D3(BJ), 0.28 eV (33%) in rev-vdW-DF2, 0.48 eV (56%) in RPBE. Of 5 differences over 0.3 eV between those cases, r²SCAN+rVV10 had the right sign in 3, and was off by 0.45 eV (55%) on average. One reference was measured in supercritical CO₂, and one is our slope through two measured rates. No barrier of a metal precursor, or on a nitride, was checked. As a rough test of energies, one molecule's ligand exchanges in r²SCAN+rVV10 released this share of a whole cycle's measured heat, which includes the film's condensation: 72% for Al₂O₃. These checks, and any counts of repeated searches, are from calculations in our DFT code, another code. On our DFT code's structures for 81 cases, VASP's barriers and energies differed from that code's by a mean 0.016 eV in r²SCAN+rVV10 (1.4% of their mean size), by 0.009 eV or less in HSE06-D3(BJ) and RPBE (under 1%), and by 0.031 eV in rev-vdW-DF2 (3%). In the 38 quickest of 64 cases that were repeated whole, r²SCAN+rVV10's values differed by a median 0.013 eV (1%). But three of those searches ended with another path or site, and had values up to fourfold, or 1.5 eV, apart. RPBE has no dispersion term, so can put a state that dispersion binds, as it does a large adsorbed molecule, far too high. The methods' agreement is therefore also counted without it."}], "members": [{"member": "Al", "r²SCAN+rVV10": 1.32, "CCSD(T) on a cluster": 1.54, "HSE06-D3(BJ)": 1.4, "rev-vdW-DF2": 1.29, "RPBE": 1.35, "ωB97M-V on a cluster": 1.52}, {"member": "Ga", "r²SCAN+rVV10": 1.87, "CCSD(T) on a cluster": 2.08, "HSE06-D3(BJ)": 1.93, "rev-vdW-DF2": 1.81, "RPBE": 1.89, "ωB97M-V on a cluster": 2.08}, {"member": "In", "note": "Its own record lists a doubt.", "r²SCAN+rVV10": 1.75, "HSE06-D3(BJ)": 1.95, "rev-vdW-DF2": 1.79, "RPBE": 1.83}], "agreement": {"margin": 0.03, "all methods but CCSD(T) on a cluster and RPBE and ωB97M-V on a cluster": {"on_each_member's_sign": {"agree": 3, "disagree": 0}, "on_each_pair's_order": {"agree": 2, "disagree": 0, "too_close_to_tell": 1}}, "all methods": {"on_each_member's_sign": {"agree": 3, "disagree": 0}, "on_each_pair's_order": {"agree": 2, "disagree": 0, "too_close_to_tell": 1}}, "HSE06-D3(BJ) against r²SCAN+rVV10": {"on_each_member's_sign": {"agree": 3, "disagree": 0}, "on_each_pair's_order": {"agree": 2, "disagree": 0, "too_close_to_tell": 1}, "mean_difference": 0.113, "mean_absolute_difference_as_percent_of_the_mean_size": 6.9, "mean_absolute_difference_in_changes_between_members_as_percent_of_their_mean_size": 25.5}, "rev-vdW-DF2 against r²SCAN+rVV10": {"on_each_member's_sign": {"agree": 3, "disagree": 0}, "on_each_pair's_order": {"agree": 2, "disagree": 0, "too_close_to_tell": 1}, "mean_difference": -0.0167, "mean_absolute_difference_as_percent_of_the_mean_size": 2.6, "mean_absolute_difference_in_changes_between_members_as_percent_of_their_mean_size": 18.2}, "RPBE against r²SCAN+rVV10": {"on_each_member's_sign": {"agree": 3, "disagree": 0}, "on_each_pair's_order": {"agree": 3, "disagree": 0}, "mean_difference": 0.0433, "mean_absolute_difference_as_percent_of_the_mean_size": 2.6, "mean_absolute_difference_in_changes_between_members_as_percent_of_their_mean_size": 10.9}, "CCSD(T) on a cluster against r²SCAN+rVV10": {"on_each_member's_sign": {"agree": 2, "disagree": 0}, "on_each_pair's_order": {"agree": 1, "disagree": 0}, "mean_difference": 0.215, "mean_absolute_difference_as_percent_of_the_mean_size": 13.5, "mean_absolute_difference_in_changes_between_members_as_percent_of_their_mean_size": 1.8}, "ωB97M-V on a cluster against r²SCAN+rVV10": {"on_each_member's_sign": {"agree": 2, "disagree": 0}, "on_each_pair's_order": {"agree": 1, "disagree": 0}, "mean_difference": 0.205, "mean_absolute_difference_as_percent_of_the_mean_size": 12.9, "mean_absolute_difference_in_changes_between_members_as_percent_of_their_mean_size": 1.8}}}, {"quantity": "the largest rise on the whole way from the reactants to the products, any desorption included, in eV", "methods_and_checks": [{"for": ["Al", "Ga"], "about": "Plane-wave PAW DFT on slabs in VASP 6.6.1, with no zero-point terms. A learned potential proposed the structures, r²SCAN+rVV10 converged them, and any other method is a single point on those. This sort of step missed our check against measurements. Against 4 measured apparent activation energies, of silanes with silica's OH and of water with Al–CH₃, with zero-point terms added, r²SCAN+rVV10 was off by 0.27 eV on average (31% of their mean size), and too low in 2. On the same structures the error was 0.26 eV (30%) in HSE06-D3(BJ), 0.28 eV (33%) in rev-vdW-DF2, 0.48 eV (56%) in RPBE. Of 5 differences over 0.3 eV between those cases, r²SCAN+rVV10 had the right sign in 3, and was off by 0.45 eV (55%) on average. One reference was measured in supercritical CO₂, and one is our slope through two measured rates. No barrier of a metal precursor, or on a nitride, was checked. As a rough test of energies, one molecule's ligand exchanges in r²SCAN+rVV10 released this share of a whole cycle's measured heat, which includes the film's condensation: 72% for Al₂O₃. These checks, and any counts of repeated searches, are from calculations in our DFT code, another code. On our DFT code's structures for 81 cases, VASP's barriers and energies differed from that code's by a mean 0.016 eV in r²SCAN+rVV10 (1.4% of their mean size), by 0.009 eV or less in HSE06-D3(BJ) and RPBE (under 1%), and by 0.031 eV in rev-vdW-DF2 (3%). In the 38 quickest of 64 cases that were repeated whole, r²SCAN+rVV10's values differed by a median 0.013 eV (1%). But three of those searches ended with another path or site, and had values up to fourfold, or 1.5 eV, apart. RPBE has no dispersion term, so can put a state that dispersion binds, as it does a large adsorbed molecule, far too high. The methods' agreement is therefore also counted without it. A value “on a cluster” is a hybrid's on the slab, corrected to the named method on a cluster that is cut from it, and so isn't independent of that hybrid's."}, {"for": ["In"], "about": "Plane-wave PAW DFT on slabs in VASP 6.6.1, with no zero-point terms. A learned potential proposed the structures, r²SCAN+rVV10 converged them, and any other method is a single point on those. This sort of step missed our check against measurements. Against 4 measured apparent activation energies, of silanes with silica's OH and of water with Al–CH₃, with zero-point terms added, r²SCAN+rVV10 was off by 0.27 eV on average (31% of their mean size), and too low in 2. On the same structures the error was 0.26 eV (30%) in HSE06-D3(BJ), 0.28 eV (33%) in rev-vdW-DF2, 0.48 eV (56%) in RPBE. Of 5 differences over 0.3 eV between those cases, r²SCAN+rVV10 had the right sign in 3, and was off by 0.45 eV (55%) on average. One reference was measured in supercritical CO₂, and one is our slope through two measured rates. No barrier of a metal precursor, or on a nitride, was checked. As a rough test of energies, one molecule's ligand exchanges in r²SCAN+rVV10 released this share of a whole cycle's measured heat, which includes the film's condensation: 72% for Al₂O₃. These checks, and any counts of repeated searches, are from calculations in our DFT code, another code. On our DFT code's structures for 81 cases, VASP's barriers and energies differed from that code's by a mean 0.016 eV in r²SCAN+rVV10 (1.4% of their mean size), by 0.009 eV or less in HSE06-D3(BJ) and RPBE (under 1%), and by 0.031 eV in rev-vdW-DF2 (3%). In the 38 quickest of 64 cases that were repeated whole, r²SCAN+rVV10's values differed by a median 0.013 eV (1%). But three of those searches ended with another path or site, and had values up to fourfold, or 1.5 eV, apart. RPBE has no dispersion term, so can put a state that dispersion binds, as it does a large adsorbed molecule, far too high. The methods' agreement is therefore also counted without it."}], "members": [{"member": "Al", "r²SCAN+rVV10": 1.32, "CCSD(T) on a cluster": 1.54, "HSE06-D3(BJ)": 1.4, "rev-vdW-DF2": 1.29, "RPBE": 1.35, "ωB97M-V on a cluster": 1.52}, {"member": "Ga", "r²SCAN+rVV10": 1.87, "CCSD(T) on a cluster": 2.08, "HSE06-D3(BJ)": 1.93, "rev-vdW-DF2": 1.81, "RPBE": 1.89, "ωB97M-V on a cluster": 2.08}, {"member": "In", "note": "Its own record lists a doubt.", "r²SCAN+rVV10": 1.75, "HSE06-D3(BJ)": 1.95, "rev-vdW-DF2": 1.79, "RPBE": 1.83}], "agreement": {"margin": 0.03, "all methods but CCSD(T) on a cluster and RPBE and ωB97M-V on a cluster": {"on_each_member's_sign": {"agree": 3, "disagree": 0}, "on_each_pair's_order": {"agree": 2, "disagree": 0, "too_close_to_tell": 1}}, "all methods": {"on_each_member's_sign": {"agree": 3, "disagree": 0}, "on_each_pair's_order": {"agree": 2, "disagree": 0, "too_close_to_tell": 1}}, "HSE06-D3(BJ) against r²SCAN+rVV10": {"on_each_member's_sign": {"agree": 3, "disagree": 0}, "on_each_pair's_order": {"agree": 2, "disagree": 0, "too_close_to_tell": 1}, "mean_difference": 0.113, "mean_absolute_difference_as_percent_of_the_mean_size": 6.9, "mean_absolute_difference_in_changes_between_members_as_percent_of_their_mean_size": 25.5}, "rev-vdW-DF2 against r²SCAN+rVV10": {"on_each_member's_sign": {"agree": 3, "disagree": 0}, "on_each_pair's_order": {"agree": 2, "disagree": 0, "too_close_to_tell": 1}, "mean_difference": -0.0167, "mean_absolute_difference_as_percent_of_the_mean_size": 2.6, "mean_absolute_difference_in_changes_between_members_as_percent_of_their_mean_size": 18.2}, "RPBE against r²SCAN+rVV10": {"on_each_member's_sign": {"agree": 3, "disagree": 0}, "on_each_pair's_order": {"agree": 3, "disagree": 0}, "mean_difference": 0.0433, "mean_absolute_difference_as_percent_of_the_mean_size": 2.6, "mean_absolute_difference_in_changes_between_members_as_percent_of_their_mean_size": 10.9}, "CCSD(T) on a cluster against r²SCAN+rVV10": {"on_each_member's_sign": {"agree": 2, "disagree": 0}, "on_each_pair's_order": {"agree": 1, "disagree": 0}, "mean_difference": 0.215, "mean_absolute_difference_as_percent_of_the_mean_size": 13.5, "mean_absolute_difference_in_changes_between_members_as_percent_of_their_mean_size": 1.8}, "ωB97M-V on a cluster against r²SCAN+rVV10": {"on_each_member's_sign": {"agree": 2, "disagree": 0}, "on_each_pair's_order": {"agree": 1, "disagree": 0}, "mean_difference": 0.205, "mean_absolute_difference_as_percent_of_the_mean_size": 12.9, "mean_absolute_difference_in_changes_between_members_as_percent_of_their_mean_size": 1.8}}}, {"quantity": "the saddle's energy from the gas, in eV", "methods_and_checks": [{"for": ["Al", "Ga"], "about": "Plane-wave PAW DFT on slabs in VASP 6.6.1, with no zero-point terms. A learned potential proposed the structures, r²SCAN+rVV10 converged them, and any other method is a single point on those. This sort of step missed our check against measurements. Against 4 measured apparent activation energies, of silanes with silica's OH and of water with Al–CH₃, with zero-point terms added, r²SCAN+rVV10 was off by 0.27 eV on average (31% of their mean size), and too low in 2. On the same structures the error was 0.26 eV (30%) in HSE06-D3(BJ), 0.28 eV (33%) in rev-vdW-DF2, 0.48 eV (56%) in RPBE. Of 5 differences over 0.3 eV between those cases, r²SCAN+rVV10 had the right sign in 3, and was off by 0.45 eV (55%) on average. One reference was measured in supercritical CO₂, and one is our slope through two measured rates. No barrier of a metal precursor, or on a nitride, was checked. As a rough test of energies, one molecule's ligand exchanges in r²SCAN+rVV10 released this share of a whole cycle's measured heat, which includes the film's condensation: 72% for Al₂O₃. These checks, and any counts of repeated searches, are from calculations in our DFT code, another code. On our DFT code's structures for 81 cases, VASP's barriers and energies differed from that code's by a mean 0.016 eV in r²SCAN+rVV10 (1.4% of their mean size), by 0.009 eV or less in HSE06-D3(BJ) and RPBE (under 1%), and by 0.031 eV in rev-vdW-DF2 (3%). In the 38 quickest of 64 cases that were repeated whole, r²SCAN+rVV10's values differed by a median 0.013 eV (1%). But three of those searches ended with another path or site, and had values up to fourfold, or 1.5 eV, apart. RPBE has no dispersion term, so can put a state that dispersion binds, as it does a large adsorbed molecule, far too high. The methods' agreement is therefore also counted without it. A value “on a cluster” is a hybrid's on the slab, corrected to the named method on a cluster that is cut from it, and so isn't independent of that hybrid's."}, {"for": ["In"], "about": "Plane-wave PAW DFT on slabs in VASP 6.6.1, with no zero-point terms. A learned potential proposed the structures, r²SCAN+rVV10 converged them, and any other method is a single point on those. This sort of step missed our check against measurements. Against 4 measured apparent activation energies, of silanes with silica's OH and of water with Al–CH₃, with zero-point terms added, r²SCAN+rVV10 was off by 0.27 eV on average (31% of their mean size), and too low in 2. On the same structures the error was 0.26 eV (30%) in HSE06-D3(BJ), 0.28 eV (33%) in rev-vdW-DF2, 0.48 eV (56%) in RPBE. Of 5 differences over 0.3 eV between those cases, r²SCAN+rVV10 had the right sign in 3, and was off by 0.45 eV (55%) on average. One reference was measured in supercritical CO₂, and one is our slope through two measured rates. No barrier of a metal precursor, or on a nitride, was checked. As a rough test of energies, one molecule's ligand exchanges in r²SCAN+rVV10 released this share of a whole cycle's measured heat, which includes the film's condensation: 72% for Al₂O₃. These checks, and any counts of repeated searches, are from calculations in our DFT code, another code. On our DFT code's structures for 81 cases, VASP's barriers and energies differed from that code's by a mean 0.016 eV in r²SCAN+rVV10 (1.4% of their mean size), by 0.009 eV or less in HSE06-D3(BJ) and RPBE (under 1%), and by 0.031 eV in rev-vdW-DF2 (3%). In the 38 quickest of 64 cases that were repeated whole, r²SCAN+rVV10's values differed by a median 0.013 eV (1%). But three of those searches ended with another path or site, and had values up to fourfold, or 1.5 eV, apart. RPBE has no dispersion term, so can put a state that dispersion binds, as it does a large adsorbed molecule, far too high. The methods' agreement is therefore also counted without it."}], "members": [{"member": "Al", "r²SCAN+rVV10": 0.21, "CCSD(T) on a cluster": 0.51, "HSE06-D3(BJ)": 0.32, "rev-vdW-DF2": 0.28, "RPBE": 0.61, "ωB97M-V on a cluster": 0.47}, {"member": "Ga", "r²SCAN+rVV10": 0.84, "CCSD(T) on a cluster": 1.15, "HSE06-D3(BJ)": 0.94, "rev-vdW-DF2": 0.9, "RPBE": 1.25, "ωB97M-V on a cluster": 1.11}, {"member": "In", "note": "Its own record lists a doubt.", "r²SCAN+rVV10": 0.87, "HSE06-D3(BJ)": 1.1, "rev-vdW-DF2": 1.01, "RPBE": 1.38}], "agreement": {"margin": 0.03, "all methods but CCSD(T) on a cluster and RPBE and ωB97M-V on a cluster": {"on_each_member's_sign": {"agree": 3, "disagree": 0}, "on_each_pair's_order": {"agree": 2, "disagree": 0, "too_close_to_tell": 1}}, "all methods": {"on_each_member's_sign": {"agree": 3, "disagree": 0}, "on_each_pair's_order": {"agree": 2, "disagree": 0, "too_close_to_tell": 1}}, "HSE06-D3(BJ) against r²SCAN+rVV10": {"on_each_member's_sign": {"agree": 3, "disagree": 0}, "on_each_pair's_order": {"agree": 2, "disagree": 0, "too_close_to_tell": 1}, "mean_difference": 0.147, "mean_absolute_difference_as_percent_of_the_mean_size": 22.9, "mean_absolute_difference_in_changes_between_members_as_percent_of_their_mean_size": 19.7}, "rev-vdW-DF2 against r²SCAN+rVV10": {"on_each_member's_sign": {"agree": 3, "disagree": 0}, "on_each_pair's_order": {"agree": 2, "disagree": 0, "too_close_to_tell": 1}, "mean_difference": 0.09, "mean_absolute_difference_as_percent_of_the_mean_size": 14.1, "mean_absolute_difference_in_changes_between_members_as_percent_of_their_mean_size": 12.1}, "RPBE against r²SCAN+rVV10": {"on_each_member's_sign": {"agree": 3, "disagree": 0}, "on_each_pair's_order": {"agree": 2, "disagree": 0, "too_close_to_tell": 1}, "mean_difference": 0.44, "mean_absolute_difference_as_percent_of_the_mean_size": 68.7, "mean_absolute_difference_in_changes_between_members_as_percent_of_their_mean_size": 16.7}, "CCSD(T) on a cluster against r²SCAN+rVV10": {"on_each_member's_sign": {"agree": 2, "disagree": 0}, "on_each_pair's_order": {"agree": 1, "disagree": 0}, "mean_difference": 0.305, "mean_absolute_difference_as_percent_of_the_mean_size": 58.1, "mean_absolute_difference_in_changes_between_members_as_percent_of_their_mean_size": 1.6}, "ωB97M-V on a cluster against r²SCAN+rVV10": {"on_each_member's_sign": {"agree": 2, "disagree": 0}, "on_each_pair's_order": {"agree": 1, "disagree": 0}, "mean_difference": 0.265, "mean_absolute_difference_as_percent_of_the_mean_size": 50.5, "mean_absolute_difference_in_changes_between_members_as_percent_of_their_mean_size": 1.6}}}, {"quantity": "the adsorption energy, in eV", "methods_and_checks": [{"for": ["Al", "Ga"], "about": "Plane-wave PAW DFT on slabs in VASP 6.6.1, with no zero-point terms. A learned potential proposed the structures, r²SCAN+rVV10 converged them, and any other method is a single point on those. This sort of step missed our check against measurements. Against 4 measured apparent activation energies, of silanes with silica's OH and of water with Al–CH₃, with zero-point terms added, r²SCAN+rVV10 was off by 0.27 eV on average (31% of their mean size), and too low in 2. On the same structures the error was 0.26 eV (30%) in HSE06-D3(BJ), 0.28 eV (33%) in rev-vdW-DF2, 0.48 eV (56%) in RPBE. Of 5 differences over 0.3 eV between those cases, r²SCAN+rVV10 had the right sign in 3, and was off by 0.45 eV (55%) on average. One reference was measured in supercritical CO₂, and one is our slope through two measured rates. No barrier of a metal precursor, or on a nitride, was checked. As a rough test of energies, one molecule's ligand exchanges in r²SCAN+rVV10 released this share of a whole cycle's measured heat, which includes the film's condensation: 72% for Al₂O₃. These checks, and any counts of repeated searches, are from calculations in our DFT code, another code. On our DFT code's structures for 81 cases, VASP's barriers and energies differed from that code's by a mean 0.016 eV in r²SCAN+rVV10 (1.4% of their mean size), by 0.009 eV or less in HSE06-D3(BJ) and RPBE (under 1%), and by 0.031 eV in rev-vdW-DF2 (3%). In the 38 quickest of 64 cases that were repeated whole, r²SCAN+rVV10's values differed by a median 0.013 eV (1%). But three of those searches ended with another path or site, and had values up to fourfold, or 1.5 eV, apart. RPBE has no dispersion term, so can put a state that dispersion binds, as it does a large adsorbed molecule, far too high. The methods' agreement is therefore also counted without it. A value “on a cluster” is a hybrid's on the slab, corrected to the named method on a cluster that is cut from it, and so isn't independent of that hybrid's."}, {"for": ["In"], "about": "Plane-wave PAW DFT on slabs in VASP 6.6.1, with no zero-point terms. A learned potential proposed the structures, r²SCAN+rVV10 converged them, and any other method is a single point on those. This sort of step missed our check against measurements. Against 4 measured apparent activation energies, of silanes with silica's OH and of water with Al–CH₃, with zero-point terms added, r²SCAN+rVV10 was off by 0.27 eV on average (31% of their mean size), and too low in 2. On the same structures the error was 0.26 eV (30%) in HSE06-D3(BJ), 0.28 eV (33%) in rev-vdW-DF2, 0.48 eV (56%) in RPBE. Of 5 differences over 0.3 eV between those cases, r²SCAN+rVV10 had the right sign in 3, and was off by 0.45 eV (55%) on average. One reference was measured in supercritical CO₂, and one is our slope through two measured rates. No barrier of a metal precursor, or on a nitride, was checked. As a rough test of energies, one molecule's ligand exchanges in r²SCAN+rVV10 released this share of a whole cycle's measured heat, which includes the film's condensation: 72% for Al₂O₃. These checks, and any counts of repeated searches, are from calculations in our DFT code, another code. On our DFT code's structures for 81 cases, VASP's barriers and energies differed from that code's by a mean 0.016 eV in r²SCAN+rVV10 (1.4% of their mean size), by 0.009 eV or less in HSE06-D3(BJ) and RPBE (under 1%), and by 0.031 eV in rev-vdW-DF2 (3%). In the 38 quickest of 64 cases that were repeated whole, r²SCAN+rVV10's values differed by a median 0.013 eV (1%). But three of those searches ended with another path or site, and had values up to fourfold, or 1.5 eV, apart. RPBE has no dispersion term, so can put a state that dispersion binds, as it does a large adsorbed molecule, far too high. The methods' agreement is therefore also counted without it."}], "members": [{"member": "Al", "note": "In its adsorbed state a bond of the surface's own has already changed.", "r²SCAN+rVV10": -1.12, "CCSD(T) on a cluster": -1.03, "HSE06-D3(BJ)": -1.08, "rev-vdW-DF2": -1.0, "RPBE": -0.74, "ωB97M-V on a cluster": -1.05}, {"member": "Ga", "note": "In its adsorbed state a bond of the surface's own has already changed.", "r²SCAN+rVV10": -1.03, "CCSD(T) on a cluster": -0.93, "HSE06-D3(BJ)": -0.98, "rev-vdW-DF2": -0.91, "RPBE": -0.63, "ωB97M-V on a cluster": -0.97}, {"member": "In", "note": "Its own record lists a doubt.", "r²SCAN+rVV10": -0.87, "HSE06-D3(BJ)": -0.85, "rev-vdW-DF2": -0.78, "RPBE": -0.44}], "agreement": {"margin": 0.03, "all methods but CCSD(T) on a cluster and RPBE and ωB97M-V on a cluster": {"on_each_member's_sign": {"agree": 3, "disagree": 0}, "on_each_pair's_order": {"agree": 3, "disagree": 0}}, "all methods": {"on_each_member's_sign": {"agree": 3, "disagree": 0}, "on_each_pair's_order": {"agree": 3, "disagree": 0}}, "HSE06-D3(BJ) against r²SCAN+rVV10": {"on_each_member's_sign": {"agree": 3, "disagree": 0}, "on_each_pair's_order": {"agree": 3, "disagree": 0}, "mean_difference": 0.0367, "mean_absolute_difference_as_percent_of_the_mean_size": 3.6, "mean_absolute_difference_in_changes_between_members_as_percent_of_their_mean_size": 12.0}, "rev-vdW-DF2 against r²SCAN+rVV10": {"on_each_member's_sign": {"agree": 3, "disagree": 0}, "on_each_pair's_order": {"agree": 3, "disagree": 0}, "mean_difference": 0.11, "mean_absolute_difference_as_percent_of_the_mean_size": 10.9, "mean_absolute_difference_in_changes_between_members_as_percent_of_their_mean_size": 12.0}, "RPBE against r²SCAN+rVV10": {"on_each_member's_sign": {"agree": 3, "disagree": 0}, "on_each_pair's_order": {"agree": 3, "disagree": 0}, "mean_difference": 0.403, "mean_absolute_difference_as_percent_of_the_mean_size": 40.1, "mean_absolute_difference_in_changes_between_members_as_percent_of_their_mean_size": 20.0}, "CCSD(T) on a cluster against r²SCAN+rVV10": {"on_each_member's_sign": {"agree": 2, "disagree": 0}, "on_each_pair's_order": {"agree": 1, "disagree": 0}, "mean_difference": 0.095, "mean_absolute_difference_as_percent_of_the_mean_size": 8.8, "mean_absolute_difference_in_changes_between_members_as_percent_of_their_mean_size": 11.1}, "ωB97M-V on a cluster against r²SCAN+rVV10": {"on_each_member's_sign": {"agree": 2, "disagree": 0}, "on_each_pair's_order": {"agree": 1, "disagree": 0}, "mean_difference": 0.065, "mean_absolute_difference_as_percent_of_the_mean_size": 6.0, "mean_absolute_difference_in_changes_between_members_as_percent_of_their_mean_size": 11.1}}}, {"quantity": "the reaction energy, in eV", "methods_and_checks": [{"for": ["Al", "Ga"], "about": "Plane-wave PAW DFT on slabs in VASP 6.6.1, with no zero-point terms. A learned potential proposed the structures, r²SCAN+rVV10 converged them, and any other method is a single point on those. This sort of step missed our check against measurements. Against 4 measured apparent activation energies, of silanes with silica's OH and of water with Al–CH₃, with zero-point terms added, r²SCAN+rVV10 was off by 0.27 eV on average (31% of their mean size), and too low in 2. On the same structures the error was 0.26 eV (30%) in HSE06-D3(BJ), 0.28 eV (33%) in rev-vdW-DF2, 0.48 eV (56%) in RPBE. Of 5 differences over 0.3 eV between those cases, r²SCAN+rVV10 had the right sign in 3, and was off by 0.45 eV (55%) on average. One reference was measured in supercritical CO₂, and one is our slope through two measured rates. No barrier of a metal precursor, or on a nitride, was checked. As a rough test of energies, one molecule's ligand exchanges in r²SCAN+rVV10 released this share of a whole cycle's measured heat, which includes the film's condensation: 72% for Al₂O₃. These checks, and any counts of repeated searches, are from calculations in our DFT code, another code. On our DFT code's structures for 81 cases, VASP's barriers and energies differed from that code's by a mean 0.016 eV in r²SCAN+rVV10 (1.4% of their mean size), by 0.009 eV or less in HSE06-D3(BJ) and RPBE (under 1%), and by 0.031 eV in rev-vdW-DF2 (3%). In the 38 quickest of 64 cases that were repeated whole, r²SCAN+rVV10's values differed by a median 0.013 eV (1%). But three of those searches ended with another path or site, and had values up to fourfold, or 1.5 eV, apart. RPBE has no dispersion term, so can put a state that dispersion binds, as it does a large adsorbed molecule, far too high. The methods' agreement is therefore also counted without it. A value “on a cluster” is a hybrid's on the slab, corrected to the named method on a cluster that is cut from it, and so isn't independent of that hybrid's."}, {"for": ["In"], "about": "Plane-wave PAW DFT on slabs in VASP 6.6.1, with no zero-point terms. A learned potential proposed the structures, r²SCAN+rVV10 converged them, and any other method is a single point on those. This sort of step missed our check against measurements. Against 4 measured apparent activation energies, of silanes with silica's OH and of water with Al–CH₃, with zero-point terms added, r²SCAN+rVV10 was off by 0.27 eV on average (31% of their mean size), and too low in 2. On the same structures the error was 0.26 eV (30%) in HSE06-D3(BJ), 0.28 eV (33%) in rev-vdW-DF2, 0.48 eV (56%) in RPBE. Of 5 differences over 0.3 eV between those cases, r²SCAN+rVV10 had the right sign in 3, and was off by 0.45 eV (55%) on average. One reference was measured in supercritical CO₂, and one is our slope through two measured rates. No barrier of a metal precursor, or on a nitride, was checked. As a rough test of energies, one molecule's ligand exchanges in r²SCAN+rVV10 released this share of a whole cycle's measured heat, which includes the film's condensation: 72% for Al₂O₃. These checks, and any counts of repeated searches, are from calculations in our DFT code, another code. On our DFT code's structures for 81 cases, VASP's barriers and energies differed from that code's by a mean 0.016 eV in r²SCAN+rVV10 (1.4% of their mean size), by 0.009 eV or less in HSE06-D3(BJ) and RPBE (under 1%), and by 0.031 eV in rev-vdW-DF2 (3%). In the 38 quickest of 64 cases that were repeated whole, r²SCAN+rVV10's values differed by a median 0.013 eV (1%). But three of those searches ended with another path or site, and had values up to fourfold, or 1.5 eV, apart. RPBE has no dispersion term, so can put a state that dispersion binds, as it does a large adsorbed molecule, far too high. The methods' agreement is therefore also counted without it."}], "members": [{"member": "Al", "r²SCAN+rVV10": -1.52, "HSE06-D3(BJ)": -1.39, "rev-vdW-DF2": -1.4, "RPBE": -1.4}, {"member": "Ga", "r²SCAN+rVV10": -0.61, "HSE06-D3(BJ)": -0.51, "rev-vdW-DF2": -0.5, "RPBE": -0.45}, {"member": "In", "note": "Its own record lists a doubt. In RPBE another of its products lies lower.", "r²SCAN+rVV10": -0.44, "HSE06-D3(BJ)": -0.31, "rev-vdW-DF2": -0.33, "RPBE": -0.27}], "agreement": {"margin": 0.03, "all methods but RPBE": {"on_each_member's_sign": {"agree": 3, "disagree": 0}, "on_each_pair's_order": {"agree": 3, "disagree": 0}}, "all methods": {"on_each_member's_sign": {"agree": 3, "disagree": 0}, "on_each_pair's_order": {"agree": 3, "disagree": 0}}, "HSE06-D3(BJ) against r²SCAN+rVV10": {"on_each_member's_sign": {"agree": 3, "disagree": 0}, "on_each_pair's_order": {"agree": 3, "disagree": 0}, "mean_difference": 0.12, "mean_absolute_difference_as_percent_of_the_mean_size": 14.0, "mean_absolute_difference_in_changes_between_members_as_percent_of_their_mean_size": 2.8}, "rev-vdW-DF2 against r²SCAN+rVV10": {"on_each_member's_sign": {"agree": 3, "disagree": 0}, "on_each_pair's_order": {"agree": 3, "disagree": 0}, "mean_difference": 0.113, "mean_absolute_difference_as_percent_of_the_mean_size": 13.2, "mean_absolute_difference_in_changes_between_members_as_percent_of_their_mean_size": 0.9}, "RPBE against r²SCAN+rVV10": {"on_each_member's_sign": {"agree": 3, "disagree": 0}, "on_each_pair's_order": {"agree": 3, "disagree": 0}, "mean_difference": 0.15, "mean_absolute_difference_as_percent_of_the_mean_size": 17.5, "mean_absolute_difference_in_changes_between_members_as_percent_of_their_mean_size": 4.6}}}]}